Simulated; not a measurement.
{"formula": "LaAuS2", "space_group": "C2/m", "property": "band gap", "method": {"name": "HSE06, without phonons or spin–orbit coupling, but for the values that name the coupling", "program": "dft", "known_error": "In our tests on 150 semiconductors to which it gave 1 to 4 eV, HSE06 missed the measured gap by 0.3 eV on average, and was up to about 1 eV too narrow in ionic ones."}, "notes": ["HSE06's band edges were sought on its k-mesh, at points where the ground state's bands lie at or near their edges, and where its own levels pointed to a narrower gap. So a place that symmetry doesn't fix is usually taken from those bands, and is only rough.", "The change that spin–orbit coupling makes to the gap is from HSE06 made self-consistent with it.", "In our tests on 16 gaps under 4 eV, HSE06 with the coupling was 0.2 eV narrower than measured on average, and it can be 1 eV narrower in an ionic crystal.", "Coordinates of k are in the reciprocal axes of the conventional cell."], "caution": "The crystal's structure or ground state is in some doubt; see the notes after the results.", "structure": {"cell": {"a": 7.478, "b": 4.568, "c": 6.902, "beta": 111.32}, "sites": [["La", "2a", 0, 0, 0], ["Au", "2c", 0, 0, 0.5], ["S", "4i", 0.2761, 0, 0.7888]], "relaxed_in": "r²SCAN+rVV10", "starting_structure": "a calculated one from the Alexandria database"}, "values": {"band_gap_eV": 2.29, "gap_type": "indirect, but nearly direct", "valence_top_at": "near k = (0.83, 0, 0.09)", "conduction_bottom_at": "zone-boundary point k = (1, 0, 0)", "least_direct_gap_eV": 2.32, "least_direct_gap_at": "zone-boundary point k = (1, 0, 0)", "band_gap_with_spin_orbit_eV": 2.23, "gap_type_with_spin_orbit": "indirect", "least_direct_gap_with_spin_orbit_eV": 2.27}, "ground_state": {"method": "r²SCAN+rVV10", "program": "dft", "energy_above_hull_meV_per_atom": 141, "band_gap_eV": 1.64, "band_gap_with_spin_orbit_eV": 1.57, "magnetic_order": "none"}, "notes_on_the_results": {"notes": ["At their nearest, the two edges' k-points lie 0.15 Å⁻¹ apart.", "The remaining notes are on the crystal's structure and ground state.", "Another structure of this formula, one from Alexandria in space group Pnnm, lies 83 meV per atom below the crystal."]}, "run_times": {"this_property": ["HSE06 single point with band energies, 2 runs (4 atoms): 6 s (30 k-points, bands at 2 k-points) and 14 s (90 k-points, bands at 5 k-points) on 16 vCPUs (Intel Xeon).", "HSE06+SOC single point with band energies (4 atoms, 30 k-points, bands at 2 k-points): 23 s on 16 vCPUs (Intel Xeon).", "Together these used 11 vCPU-minutes."]}}